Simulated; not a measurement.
{"material": "amorphous SiO₂/largely crystalline HfO₂ with an oxide layer of 75% Sr and 25% Mg", "family": "dipole layers between amorphous silica and largely crystalline hafnia", "design": {"dopant": "Mg", "codopant": "Sr", "share": 75}, "added_cations_1e14_per_cm2": {"Mg": 1.81, "Sr": 5.44}, "method": "Learned potentials made this structure. NEP89 quenched the two films, and PET-MAD relaxed them, and then, with every mass set to 25 u, melted the middle of the stack at 5000 K, held it at 3200 K for 4.5 ps, cooled it to 1400 K in 9 ps and then to 100 K, and relaxed it. r²SCAN at 500 eV (PAW, Γ point, dipole correction) then relaxed it for up to 12 steps, towards 0.12 eV/Å. Atoms tagged 0 stayed where the potentials put them, and those tagged 2 moved as one body. The undoped stacks' and crystalline oxides' values were calculated beforehand in the DFT code, with the same PAW files. A threshold shift is the vacuum step of a blank, which is the same stack with a layer of HfO₂, less this stack's.", "check_against_measurements": "This method missed its check: for six elements, differences between mean shifts were 0.32 V off, where 0.25 was allowed and predicting no change gives 0.44. That supports a large change's direction, and not its size. The other quantities are unchecked. Measured with Sr alone, in other stacks: the most negative of five caps of unknown dose (Kirsch et al., Applied Physics Letters, 2008), whose shifts were 0.25 to 0.6 V in size (Sivasubramani et al., VLSI Symposium 2007).", "limits": "There is no silicon channel, gate metal or fixed charge, and the layer was put at the interface by hand. The potentials have no explicit long-range electrostatics. PET-MAD's energies favour large dipoles more than r²SCAN's do, so it probably exaggerates differences between layers. The slab's free faces can set its gap. The melt's height is fixed by an assumed volume for each oxide, which the added thickness mostly repeats.", "note": "This is one small glass. Its step scatters from glass to glass by 0.6 to 1.2 V, depending on the layer, so only the mean of many is a prediction. A state's shares are as the DFT code divides it among the atoms, and another division would give other shares.", "zero_of_the_shifts": "The blank only adds HfO₂ to HfO₂, which should shift nothing, yet its vacuum step lies 0.26 ± 0.05 V from that of the stack with no layer, for an unknown cause. So the zero of these shifts is unsure by about that much, and those from the blank were mostly more negative than the measured ones.", "threshold_shift_of_all_cells_V": {"mean": -1.016, "standard_error": 0.078, "cells": 127, "mean_from_the_stack_with_no_layer": -0.744}, "r2SCAN": {"vacuum_step_hafnia_less_silica_eV": -0.562, "slab_gap_eV": 3.992, "highest_filled_state_shares": {"O": 0.92, "Si": 0.0, "Hf": 0.01, "Sr": 0.05, "Mg": 0.02}, "lowest_empty_state_shares": {"O": 0.39, "Si": 0.0, "Hf": 0.61, "Sr": 0.0, "Mg": 0.0}, "threshold_shift_V": -0.234, "largest_force_left_eV_per_angstrom": 0.104, "dopants": {"Mg": {"effective_coordination_number": 3.54, "oxygen_bond_angstrom": 1.954, "share_of_its_oxygens_on_Si": 0.38, "share_of_its_oxygens_on_Hf": 0.5}, "Sr": {"effective_coordination_number": 4.59, "oxygen_bond_angstrom": 2.481, "share_of_its_oxygens_on_Si": 0.38, "share_of_its_oxygens_on_Hf": 0.57}}, "Si_O_Si_bridges": 45, "oxygens_on_one_Si": 6, "O_O_bonds": 0}, "structure_from_the_learned_potentials": {"cell_angstrom": [10.5, 10.5, 29.0], "elements": "O Si O O Si O O O Si O O O Si Si O O Si O O Si Si Si O O O O O O O Si Si O O Si O Si Si O Si O O O O O O O Si O O Si O Si O Si O Si O O O Si O O O Si O O Si Si O O O O O O Hf O O Hf O Hf O Hf O O Hf O O O O O O Hf O O Hf Hf O O Hf O Hf O O O O O O Hf Hf Hf O Hf O Hf Hf O Hf O O O O Hf O O O Hf Hf O O Hf O O O Hf O O Hf O O O Hf O O O O Sr Sr O O Mg Sr O O Mg O Sr O O Sr Sr", "tags": "1110100111100111100000000110110111001101000010001111101001101001000010112221222212112121221121211111221121111122211211221122122112221211122212211111111111111111", "positions_angstrom": [[10.425, 8.006, 12.43], [9.104, 8.977, 12.427], [5.822, 5.985, 9.472], [5.727, 4.44, 7.556], [5.116, 8.874, 11.415], [9.86, 3.636, 6.156], [4.069, 10.345, 7.895], [7.526, 7.418, 10.515], [1.122, 2.201, 11.989], [6.971, 3.874, 9.95], [6.857, 5.411, 12.356], [3.89, 1.062, 5.553], [5.192, 7.603, 6.341], [6.172, 1.152, 11.142], [0.438, 5.587, 10.392], [3.158, 5.864, 9.533], [1.572, 6.374, 9.578], [2.062, 2.992, 5.905], [9.553, 6.292, 6.314], [6.739, 4.906, 8.714], [4.602, 10.347, 6.35], [10.162, 10.208, 6.782], [0.714, 2.523, 8.093], [4.682, 3.587, 5.468], [3.867, 2.398, 7.811], [8.054, 7.823, 12.989], [2.597, 1.569, 12.392], [0.279, 1.008, 5.985], [8.909, 2.332, 9.169], [8.359, 8.523, 9.646], [3.622, 2.554, 6.192], [1.733, 7.732, 10.457], [5.318, 1.88, 12.269], [7.048, 6.927, 12.048], [6.201, 0.14, 6.517], [4.479, 6.776, 9.184], [1.469, 8.31, 11.963], [0.477, 1.563, 10.6], [4.22, 1.172, 8.837], [3.154, 0.8, 10.006], [7.399, 4.626, 5.58], [4.439, 8.884, 5.643], [8.222, 4.952, 8.028], [5.248, 6.187, 5.546], [5.612, 1.454, 9.611], [1.017, 6.368, 8.022], [5.783, 4.693, 5.964], [9.318, 7.638, 8.65], [2.177, 7.765, 13.3], [0.169, 4.676, 11.71], [3.968, 9.764, 12.133], [2.868, 0.26, 11.497], [0.298, 2.182, 13.323], [8.778, 4.847, 6.481], [6.271, 10.009, 11.207], [7.301, 9.563, 7.02], [8.658, 9.953, 6.241], [1.521, 3.731, 11.608], [1.515, 9.901, 11.682], [10.303, 7.266, 7.406], [7.679, 1.777, 11.362], [10.142, 0.188, 8.336], [4.367, 7.405, 7.711], [8.248, 3.016, 10.467], [7.586, 9.566, 8.623], [0.325, 8.695, 6.752], [10.347, 1.604, 9.104], [0.586, 2.57, 6.477], [9.307, 3.835, 11.351], [6.732, 8.081, 6.618], [9.017, 9.414, 10.847], [4.542, 8.14, 10.094], [8.689, 9.355, 21.517], [5.19, 6.632, 21.716], [1.69, 8.107, 23.102], [10.463, 7.261, 15.814], [3.432, 1.711, 23.526], [10.436, 0.27, 21.996], [5.183, 4.103, 21.52], [10.436, 5.519, 22.003], [8.249, 2.417, 18.398], [5.192, 8.106, 23.107], [3.397, 5.281, 19.825], [1.688, 7.881, 17.76], [6.938, 0.268, 22.003], [9.091, 10.052, 13.578], [6.935, 1.708, 23.531], [6.94, 4.928, 19.748], [10.44, 9.402, 23.469], [1.688, 6.632, 21.714], [8.839, 5.235, 17.81], [8.869, 4.011, 19.423], [1.686, 1.383, 21.71], [6.951, 10.489, 19.819], [8.684, 2.855, 23.107], [1.633, 9.167, 19.385], [5.12, 10.331, 17.799], [3.407, 0.03, 19.846], [6.904, 1.06, 17.756], [10.484, 2.748, 19.541], [1.684, 2.854, 23.103], [6.943, 9.402, 23.479], [10.419, 7.983, 19.473], [4.479, 4.206, 14.545], [3.439, 6.962, 23.526], [8.733, 10.38, 17.771], [3.243, 1.118, 16.037], [5.02, 4.0, 19.363], [10.377, 1.338, 18.019], [3.245, 6.526, 17.991], [10.436, 1.707, 23.527], [3.437, 5.519, 22.001], [8.688, 6.633, 21.715], [3.39, 1.286, 18.047], [1.665, 3.909, 19.349], [8.686, 1.385, 21.714], [10.445, 6.716, 17.761], [5.1, 5.384, 17.84], [3.442, 9.404, 23.478], [10.441, 6.96, 23.53], [10.492, 5.277, 19.871], [8.691, 9.136, 19.353], [5.195, 9.353, 21.521], [5.188, 1.381, 21.717], [1.736, 2.561, 17.778], [8.69, 8.106, 23.104], [6.937, 5.518, 22.004], [1.591, 0.011, 17.896], [6.662, 7.887, 19.253], [3.437, 0.269, 22.0], [6.927, 4.15, 23.481], [1.694, 9.354, 21.516], [8.631, 7.762, 17.779], [5.184, 2.856, 23.106], [3.724, 7.074, 16.183], [10.379, 10.471, 19.862], [5.177, 9.245, 19.454], [8.678, 4.105, 21.523], [6.941, 6.958, 23.532], [1.684, 4.103, 21.52], [7.096, 6.357, 17.938], [10.429, 4.15, 23.477], [3.432, 4.154, 23.478], [3.397, 2.776, 19.594], [6.967, 1.03, 15.817], [8.208, 8.638, 15.534], [2.395, 9.044, 15.686], [10.152, 1.844, 16.174], [6.695, 6.726, 16.086], [5.044, 5.761, 15.566], [8.718, 1.794, 14.221], [3.582, 8.008, 19.347], [1.614, 5.278, 17.764], [0.5, 6.842, 14.023], [5.6, 7.682, 12.37], [4.746, 4.33, 12.194], [0.083, 5.247, 13.172], [5.365, 2.447, 18.069], [1.593, 2.968, 15.356], [4.997, 1.888, 14.71]]}, "structure_after_r2SCAN": {"cell_angstrom": [10.5, 10.5, 29.0], "elements": "O Si O O Si O O O Si O O O Si Si O O Si O O Si Si Si O O O O O O O Si Si O O Si O Si Si O Si O O O O O O O Si O O Si O Si O Si O Si O O O Si O O O Si O O Si Si O O O O O O Hf O O Hf O Hf O Hf O O Hf O O O O O O Hf O O Hf Hf O O Hf O Hf O O O O O O Hf Hf Hf O Hf O Hf Hf O Hf O O O O Hf O O O Hf Hf O O Hf O O O Hf O O Hf O O O Hf O O O O Sr Sr O O Mg Sr O O Mg O Sr O O Sr Sr", "tags": "1110100111100111100000000110110111001101000010001111101001101001000010112221222212112121221121211111221121111122211211221122122112221211122212211111111111111111", "positions_angstrom": [[10.437, 7.956, 12.297], [9.123, 8.925, 12.357], [5.806, 5.968, 9.468], [5.727, 4.44, 7.556], [5.121, 8.898, 11.42], [9.86, 3.636, 6.156], [4.069, 10.345, 7.895], [7.467, 7.432, 10.456], [1.069, 2.15, 11.95], [6.946, 3.849, 9.919], [6.741, 5.403, 12.232], [3.89, 1.062, 5.553], [5.192, 7.603, 6.341], [6.157, 1.175, 11.049], [0.491, 5.629, 10.442], [3.167, 5.849, 9.539], [1.586, 6.381, 9.554], [2.062, 2.992, 5.905], [9.553, 6.292, 6.314], [6.739, 4.906, 8.714], [4.602, 10.347, 6.35], [10.162, 10.208, 6.782], [0.714, 2.523, 8.093], [4.682, 3.587, 5.468], [3.867, 2.398, 7.811], [8.095, 7.743, 12.888], [2.522, 1.529, 12.433], [0.279, 1.008, 5.985], [8.91, 2.332, 9.149], [8.346, 8.518, 9.625], [3.622, 2.554, 6.192], [1.731, 7.805, 10.297], [5.221, 1.941, 12.072], [7.012, 6.914, 11.99], [6.201, 0.14, 6.517], [4.479, 6.776, 9.184], [1.472, 8.282, 11.836], [0.478, 1.486, 10.569], [4.22, 1.172, 8.837], [3.188, 0.845, 10.035], [7.399, 4.626, 5.58], [4.439, 8.884, 5.643], [8.222, 4.952, 8.028], [5.248, 6.187, 5.546], [5.666, 1.431, 9.496], [1.017, 6.368, 8.022], [5.783, 4.693, 5.964], [9.318, 7.638, 8.65], [2.192, 7.672, 13.123], [0.198, 4.626, 11.684], [3.98, 9.786, 12.154], [2.875, 0.261, 11.507], [0.123, 2.176, 13.187], [8.778, 4.847, 6.481], [6.256, 10.04, 11.166], [7.301, 9.563, 7.02], [8.658, 9.953, 6.241], [1.51, 3.651, 11.495], [1.534, 9.881, 11.634], [10.303, 7.266, 7.406], [7.661, 1.788, 11.326], [10.142, 0.188, 8.336], [4.367, 7.405, 7.711], [8.238, 3.025, 10.434], [7.586, 9.566, 8.623], [0.325, 8.695, 6.752], [10.347, 1.604, 9.104], [0.586, 2.57, 6.477], [9.292, 3.887, 11.274], [6.732, 8.081, 6.618], [9.014, 9.41, 10.8], [4.54, 8.122, 10.12], [8.262, 9.307, 21.085], [4.762, 6.584, 21.284], [1.263, 8.058, 22.67], [10.056, 7.22, 15.514], [3.004, 1.662, 23.094], [10.009, 0.222, 21.564], [4.755, 4.054, 21.088], [10.009, 5.47, 21.571], [7.808, 2.34, 18.054], [4.764, 8.057, 22.675], [2.976, 5.248, 19.392], [1.273, 7.815, 17.387], [6.51, 0.22, 21.571], [9.084, 10.007, 13.492], [6.508, 1.66, 23.099], [6.52, 4.892, 19.327], [10.012, 9.353, 23.037], [1.26, 6.583, 21.282], [8.409, 5.154, 17.368], [8.437, 3.957, 18.993], [1.259, 1.334, 21.278], [6.526, 10.441, 19.381], [8.256, 2.806, 22.675], [1.226, 9.121, 18.964], [4.682, 10.278, 17.366], [2.986, -0.007, 19.428], [6.495, 0.994, 17.364], [10.061, 2.724, 19.16], [1.256, 2.806, 22.671], [6.515, 9.353, 23.047], [10.017, 7.952, 19.105], [4.098, 4.296, 14.172], [3.012, 6.914, 23.094], [8.336, 10.316, 17.345], [2.857, 1.182, 15.696], [4.616, 3.977, 18.932], [9.98, 1.313, 17.655], [2.828, 6.492, 17.581], [10.009, 1.659, 23.095], [3.01, 5.471, 21.569], [8.261, 6.584, 21.283], [3.006, 1.275, 17.693], [1.256, 3.876, 18.946], [8.259, 1.337, 21.282], [10.034, 6.643, 17.431], [4.689, 5.348, 17.406], [3.014, 9.356, 23.046], [10.013, 6.911, 23.098], [10.078, 5.253, 19.41], [8.289, 9.095, 18.95], [4.767, 9.304, 21.089], [4.76, 1.333, 21.285], [1.329, 2.489, 17.459], [8.263, 8.057, 22.672], [6.509, 5.469, 21.572], [1.188, -0.043, 17.465], [6.206, 7.834, 18.814], [3.009, 0.22, 21.568], [6.5, 4.102, 23.049], [1.266, 9.305, 21.084], [8.229, 7.678, 17.455], [4.756, 2.808, 22.674], [3.352, 7.125, 15.827], [9.956, 10.433, 19.441], [4.757, 9.19, 19.033], [8.251, 4.056, 21.091], [6.514, 6.91, 23.1], [1.257, 4.055, 21.088], [6.683, 6.302, 17.521], [10.002, 4.102, 23.045], [3.005, 4.105, 23.046], [3.012, 2.756, 19.204], [6.601, 0.958, 15.43], [7.896, 8.645, 15.27], [2.2, 9.21, 15.405], [9.728, 2.013, 15.898], [6.327, 6.735, 15.686], [4.661, 5.85, 15.159], [8.441, 1.762, 13.962], [3.165, 7.97, 18.941], [1.227, 5.19, 17.292], [0.479, 6.794, 13.908], [5.632, 7.748, 12.403], [4.581, 4.374, 11.9], [0.168, 5.112, 13.18], [4.965, 2.412, 17.644], [1.207, 3.215, 15.142], [4.631, 1.992, 14.452]]}, "run_times": ["melt and quench of 2 cells with the learned potential PET-MAD, 64 runs (160 atoms): 2,063 to 6,401 s each on 4 vCPUs (AMD EPYC, Intel Xeon).", "r²SCAN relaxation, 127 runs (160 atoms): 87 to 799 s each on 16 vCPUs (AMD EPYC, Intel Xeon).", "HSE06 single point, 4 runs (160 atoms): 402 to 529 s each on 16 vCPUs (AMD EPYC)."]}